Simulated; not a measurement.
{"formula": "Ba2CuMgCr2F14", "space_group": "C2/c", "property": "magnetic ground state among collinear orders", "method": {"name": "r²SCAN+U (U = 1 eV on Cr)", "program": "dft", "known_error": "On oxides and halides with a U in our tests, it told rightly whether a magnet has a net moment or is an antiferromagnet in 158 of 184, missed measured ordered moments by 0.3 μB on average, and gave an order to 10 of 11 that really have none. Its competing phases and elements may have used any of our builds. Put on one zero, their energies agreed within 0.13 meV per atom in nine of ten, but about one magnetic run in fifty ended in another state."}, "notes": ["The moments are spins alone, and a site's is that within a sphere whose radius is about 0.4 of its atom's shortest bond.", "A label such as F2 counts that element's sites, in the structure's order."], "caution": "Some of these results are doubtful; see the notes after them.", "structure": {"cell": {"a": 13.932, "b": 5.168, "c": 14.41, "beta": 91.44}, "sites": [["Ba", "8f", 0.1853, 0.4299, 0.1207], ["Cu", "4a", 0, 0, 0], ["Mg", "4e", 0, 0.9442, 0.25], ["Cr", "8f", 0.1183, 0.4881, 0.373], ["F", "8f", 0.0052, 0.3871, 0.6627], ["F", "8f", 0.0508, 0.0635, 0.1215], ["F", "8f", 0.0774, 0.3084, 0.4827], ["F", "8f", 0.108, 0.1965, 0.2901], ["F", "8f", 0.1366, 0.217, 0.9523], ["F", "8f", 0.1666, 0.3029, 0.7755], ["F", "8f", 0.2535, 0.0962, 0.5926]], "relaxed_in": "r²SCAN+U (U = 1 eV on Cr)", "starting_structure": "a calculated one from the Materials Project"}, "values": {"magnetic_order": "ferrimagnetic", "kind_of_order_is_decided_in_this_method": false, "net_moment_μB_per_formula_unit": 5.0, "magnetisation_T": 0.22, "site_moments_μB": {"Cu": -0.77, "Cr": 2.39, "F2": -0.06, "F3": -0.03}, "list_of_orders": [{"order": "the ground state's order (spins opposed in all of the Cr–Cu pairs at 3.56 Å, none of the Cr–Cr pairs at 4.78 Å and all of the Cr–Cu pairs at 5.58 Å)", "energy_meV_per_magnetic_atom": -8.7}, {"order": "spins opposed in all of the Cr–Cu pairs at 3.56 Å, none of the Cr–Cr pairs at 4.78 Å and none of the Cr–Cu pairs at 5.58 Å", "energy_meV_per_magnetic_atom": -8.6}, {"order": "spins opposed in all of the Cr–Cu pairs at 3.56 Å, all of the Cr–Cr pairs at 4.78 Å and all of the Cr–Cu pairs at 5.58 Å", "energy_meV_per_magnetic_atom": -8.6}, {"order": "parallel spins", "energy_meV_per_magnetic_atom": 0}]}, "ground_state": {"method": "r²SCAN+U", "program": "dft", "energy_above_hull_meV_per_atom": 24}, "notes_on_the_results": {"notes": ["By their coarse meshes of k-points, the list's energies can be several meV off.", "The magnetic order is undecided, since the lowest states are too close to rank with confidence. One of them has opposed spins and no net moment, and the values are for another. Spins are opposed in all of the Cr–Cu pairs at 3.55 Å and in all at 3.64 Å.", "This is the lowest state found from 20 collinear starts. The list's distances and energies, per Cu or Cr atom, are from rougher runs with fewer k-points, on the structure relaxed from parallel spins. With the two compared states relaxed and with the full k-points, this state lies 9.0 meV per Cu or Cr atom below parallel spins. The list leaves out further states, from −8.6 up.", "The crystal has moments on Cu, which has no U, and in our tests on such compounds the gap in r²SCAN+U was typically a third of HSE06's."]}}